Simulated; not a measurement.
{"formula": "DyPdSn", "space_group": "Pnma", "property": "Bader charges", "method": {"name": "r²SCAN, with Bader's analysis of the density", "program": "our DFT code", "known_error": "In our tests on ten compounds of lanthanides with 4f in the core, our DFT code's charge on the lanthanide was 0.03 to 0.08 e higher than VASP's, and no other element's differed by more."}, "notes": ["A Bader charge is not an oxidation state: in a salt it's usually smaller, and in an alloy it also counts how the atoms share the space.", "Our own script averages the atoms' charges, and gives any maximum of the density on a bond between two like atoms of a non-metal or metalloid to those atoms.", "Electrons between the atoms, as in an electride, count as an atom's unless the density has a maximum there.", "The values leave out spin–orbit coupling.", "The remaining notes are on the crystal's structure and ground state.", "A real form can lie above another if it is made at high pressure or temperature. DFT can also misrank two forms, as r²SCAN puts rutile above anatase, and hcp Co above bcc.", "Dy is calculated as trivalent, with its 4f electrons held in the core, so their moment and levels are left out. Its PAW file is pslibrary's, regenerated with an added f projector that was set by agreement with VASP.", "The ground state's values with spin–orbit coupling are our DFT code's without it, plus the changes that VASP finds in r²SCAN, since our DFT code can't add it with our PAW files that hold 4f electrons in the core."], "values": {"mean_charges_e": {"Dy": 1.61, "Pd": -1.19, "Sn": -0.41}, "mean_basin_volumes_Å3": {"Dy": 17.4, "Pd": 23.6, "Sn": 24.6}}, "structure": {"cell": {"a": 7.194, "b": 4.615, "c": 7.912}, "sites": [["Dy", "4c", -0.0095, 0.25, 0.2073], ["Pd", "4c", 0.203, 0.25, 0.5832], ["Sn", "4c", 0.3041, 0.25, 0.9118]], "relaxed_in": "r²SCAN", "starting_structure": "a measured one from the Crystallography Open Database"}, "ground_state": {"method": "r²SCAN", "program": "our DFT code", "energy_above_hull_meV_per_atom": 8, "magnetic_order_without_4f_moments": "none"}, "notes_on_the_results": {"notes": ["The remaining notes are on the crystal's structure and ground state.", "The crystal lies 8 meV per atom above another structure of this formula, one built by analogy with a form of DyPtSn, in space group P-62m."]}, "run_times": {"this_property": ["Our DFT code, r²SCAN single point with Bader charges (12 atoms, 350 k-points): 18 s on 16 vCPUs (AMD EPYC)."]}}